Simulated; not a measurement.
{"formula": "Ba4YMg5", "space_group": "P4/mmm", "property": "magnetic moments under pressure", "method": {"name": "r²SCAN, from cells of slightly less and more volume with the shape and atoms relaxed, at 0 K", "program": "dft", "known_error": "In our tests of r²SCAN on three strongly magnetic metals, the net moment's fall with pressure was within 12% of the measured one in two of them, but three times too small in YFe₂, and in 29 crystals whose d ln m/d ln V was 1 or more, another meta-GGA found no magnetic order in half, and typically differed by a factor of two in the rest."}, "caution": "The crystal's structure or ground state is in some doubt; see the notes after the results.", "structure": {"cell": {"a": 4.176, "c": 22.024}, "sites": [["Ba", "2g", 0, 0, 0.1833], ["Ba", "2g", 0, 0, 0.395], ["Y", "1a", 0, 0, 0], ["Mg", "1d", 0.5, 0.5, 0.5], ["Mg", "2h", 0.5, 0.5, 0.074], ["Mg", "2h", 0.5, 0.5, 0.2899]], "relaxed_in": "r²SCAN", "starting_structure": "a calculated one from the Alexandria database"}, "values": {"log_moment_slope_with_log_volume": null, "hydrostatic_bulk_modulus_GPa": 20.0}, "ground_state": {"method": "r²SCAN", "program": "dft", "energy_above_hull_meV_per_atom": 41, "magnetic_order": "ferromagnetic", "kind_of_order_is_decided_in_this_method": false}, "notes_on_the_results": {"notes": ["With 2% less and more volume (steps of 0.02 in ln V), and the shape and atoms relaxed, in the same magnetic order, the pressure changes by +0.41 and −0.39 GPa, which is a bulk modulus of 20.0 GPa. Each 1% of volume changes a by 0.34% and c by 0.31%.", "The moments are too weak for a slope, at 0.031 μB per atom. From the squeezed cell to the stretched one, the integral of the spin density's size is 0.031, 0.031 and 0.031 μB per atom.", "The remaining notes are on the crystal's structure and ground state.", "The magnetic order is undecided, since no order with opposed spins was tried. DFT often gives a metal weak moments that the real one lacks, so this one's may not be real."]}, "run_times": {"this_property": ["r²SCAN relaxation in a fixed cell, 5 runs (10 atoms, 288 k-points, spin-polarised): from 26 s to 70 s (both of those: 2 steps) on 16 vCPUs, summing to 3.6 min."]}}